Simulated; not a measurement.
{"formula": "RuSe2", "space_group": "C2/m", "property": "Bader charges", "method": {"name": "r²SCAN+rVV10, with Bader's analysis of the density", "program": "our DFT code", "known_error": "In our tests on over 100 crystals, our DFT code's and VASP's mean charges of an element differed by 0.01 e in the median, and by about 0.3 e at most, in perchlorates, where our DFT code's match a calculation with all the electrons."}, "notes": ["Sites are numbered by element in the order of the structure's list, and are given only where an element's atoms differ by 0.05 e or more.", "A Bader charge is not an oxidation state: in a salt it's usually smaller, and in an alloy it also counts how the atoms share the space.", "Our own script averages the atoms' charges, and gives any maximum of the density on a bond between two like atoms of a non-metal or metalloid to those atoms.", "Electrons between the atoms, as in an electride, count as an atom's unless the density has a maximum there."], "caution": "The crystal's structure or ground state is in some doubt; see the notes after the results.", "values": {"mean_charges_e": {"Ru": 0.47, "Se": -0.23}, "charges_of_unlike_sites_e": {"Se1": -0.2, "Se2": -0.25, "Se3": -0.24}, "mean_basin_volumes_Å3": {"Ru": 14.3, "Se": 22.8}}, "structure": {"cell": {"a": 11.501, "b": 7.142, "c": 8.058, "beta": 133.6}, "sites": [["Ru", "4g", 0, 0.2289, 0], ["Ru", "4i", 0.1979, 0, 0.974], ["Se", "4i", 0.0846, 0, 0.2974], ["Se", "4i", 0.5007, 0, 0.2007], ["Se", "8j", 0.2073, 0.2411, 0.7564]], "relaxed_in": "r²SCAN+rVV10", "starting_structure": "a calculated one from the Alexandria database"}, "ground_state": {"method": "r²SCAN+rVV10", "program": "our DFT code", "energy_above_hull_meV_per_atom": 154, "magnetic_order": "none"}, "notes_on_the_results": {"notes": ["The remaining notes are on the crystal's structure and ground state.", "The crystal lies 154 meV per atom above another structure of this formula, a measured one (COD 9014395) in space group Pa-3.", "The ground state's bands, in r²SCAN+rVV10, touch or overlap only slightly, and that functional can close a real gap."]}, "run_times": {"this_property": ["Our DFT code, r²SCAN+rVV10 single point with Bader charges (12 atoms, 360 k-points): 36 s on 16 vCPUs (Intel Xeon)."]}}